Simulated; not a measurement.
{"formula": "BaV6O11", "space_group": "P6_3/mmc", "property": "the elastic constants, and the bulk, shear and Young's moduli", "method": {"name": "small strains, starting from the crystal as relaxed in vdW-DF2", "program": "VASP 6.6.1", "run_in": "vdW-DF2", "as_run": ["VASP strained the relaxed crystal, in vdW-DF2."], "in_general": "The cell is strained slightly along each independent direction, its atoms are relaxed, and the elastic constants are read from the stresses, in the ground state's own method and magnetic order. The moduli are Hill's means for a dense polycrystal at 0 K. They say how a perfect crystal gives at first, and nothing of when it yields or breaks. Our DFT code, VASP or ABINIT gives the forces and stresses, and our own scripts fit the constants to them. Outside our DFT code they also relax the atoms, and they correct VASP's stress for its cutoff.", "caveats": ["The ground state's runs didn't search the filling of the open d or f shell, so a state of lower energy, perhaps with a gap, may have been missed."]}, "notes": ["VASP strained the relaxed crystal, in vdW-DF2."], "values": {"bulk_modulus_in_GPa": null, "shear_modulus_in_GPa": null, "Young's_modulus_in_GPa": null}, "structure": {"cell": {"a": 5.938, "c": 13.552}, "sites": [["Ba", "2c", "1/3", "2/3", 0.25], ["V", "2d", "1/3", "2/3", 0.75], ["V", "4e", 0, 0, 0.146], ["V", "6g", 0.5, 0, 0], ["O", "4f", "1/3", "2/3", 0.5855], ["O", "6h", 0.8485, 0.697, 0.25], ["O", "12k", 0.1702, 0.3404, 0.079]], "relaxed_in": "vdW-DF2", "starting_structure": "a calculated one from the Materials Project"}, "notes_on_the_results": {"notes": ["Stiffness: no result. A strained cell's calculation didn't finish."]}, "run_times": {"this_calculation": ["The learned potential PET-OMat, finite-difference Hessian to precondition DFT's relaxation, 4 runs (36 atoms): 15 to 19 s each on 4 vCPUs (AMD EPYC), summing to 68 s.", "VASP, vdW-DF2 relaxation in a fixed cell for the elastic constants, 2 runs (36 atoms, 324 k-points, spin-polarised): 64 min (5 steps) and 91 min (6 steps) on 32 vCPUs (AMD EPYC).", "VASP, vdW-DF2 relaxation in a fixed cell for the elastic constants, unfinished (36 atoms, 324 k-points, spin-polarised): 13 h on 32 vCPUs (AMD EPYC).", "Together these used 483 vCPU-hours."]}}